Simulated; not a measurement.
{"formula": "BiFeO", "space_group": "P2/c", "property": "orbital make-up of the electronic states", "method": {"name": "r²SCAN+rVV10, with Löwdin's projections of the states", "program": "our DFT code", "known_error": "In our tests on 61 crystals, our DFT code and VASP agreed within 0.05 eV on a centre and 1 point on a share nine times in ten, but another choice of orbitals often changes a share by 10 to 60% of itself, and typically moves a centre by 0.1 eV, or by 0.3 for an early metal's d and 0.7 for a metal's p."}, "notes": ["Our DFT code projects the states on free atoms' orbitals, made orthogonal by Löwdin's method, and our own script averages over energy, so counts and shares are approximate.", "A shell's centre is the mean energy of the middle 80% of its filled states, over all its element's atoms, and its marks are the means around their 10% and 90% points. Its count includes its share of the bonds, so a formally empty shell has one too.", "What a shell has below the lowest energy that is counted, as in the 2s bands of N, O and F, is left out, so its count can be short.", "Energies are from the Fermi level, and states are counted down to −12 eV, or −17 for Bi 6s. A shell may have gaps between its marks, so its centre is a mean and needn't be a level. Weight in a distant band can pull a mark far out, and the centre too.", "Densities of states are of both spins, and are converged to about 5%, except beside narrow peaks and in dips. Those at the Fermi level are averaged over about 0.1 eV, so beside a steep edge they take in its tail.", "The rest of the states lies in shells that aren't named, such as most elements' outer s, or in no orbital, as between the atoms. Most metals' empty p shells aren't projected on, so their neighbours' counts and shares take in part of that weight.", "These states are calculated without spin–orbit coupling, which would split Bi 6p.", "The remaining notes are on the crystal's structure and ground state.", "Without a U, r²SCAN+rVV10 can turn an insulating oxide or halide with moments into a metal.", "r²SCAN+rVV10 can give a metal moments that are too large, or that the real one lacks, and can choose the wrong order.", "r²SCAN puts the magnetic metals Cr, Fe and Co too low in energy beside many of their compounds, so this crystal's energy above the hull may be too high."], "caution": "The crystal's structure or ground state is in some doubt; see the notes after the results.", "values": {"filled_shells": {"Bi 6s": {"electrons_per_atom": 1.9, "centre_eV": -11.0, "lower_mark_eV": -12.9, "upper_mark_eV": -6.0}, "Bi 6p": {"electrons_per_atom": 3.1, "centre_eV": -2.79, "lower_mark_eV": -6.3, "upper_mark_eV": -0.7}, "Fe 3d": {"electrons_per_atom": 6.2, "centre_eV": -3.86, "lower_mark_eV": -6.7, "upper_mark_eV": -1.0}, "O 2p": {"electrons_per_atom": 5.2, "centre_eV": -5.39, "lower_mark_eV": -7.2, "upper_mark_eV": -2.4}}, "states_at_the_fermi_level_per_eV_per_atom": 0.27, "mean_states_per_eV_per_atom_in_ranges_from_the_fermi_level": {"−1.5 to 0 eV": 0.4, "−0.3 to 0 eV": 0.41, "0 to 0.3 eV": 0.29, "0 to 1.5 eV": 0.68}, "shares_at_the_fermi_level_percent": {"Fe 3d": 59, "Bi 6p": 30, "O 2p": 4, "Bi 6s": 3, "the rest": 4}, "states_at_the_fermi_level_per_eV_per_atom_of_its_element": {"Bi 6s": 0.023, "Bi 6p": 0.25, "Fe 3d": 0.48, "O 2p": 0.032}}, "structure": {"cell": {"a": 11.121, "b": 3.226, "c": 6.117, "beta": 99.03}, "sites": [["Bi", "4g", 0.1458, 0.1041, 0.0432], ["Fe", "4g", 0.3892, 0.251, 0.5654], ["O", "4g", 0.4108, 0.2515, 0.8803]], "relaxed_in": "r²SCAN+rVV10", "starting_structure": "a calculated one from the Alexandria database"}, "ground_state": {"method": "r²SCAN+rVV10", "program": "our DFT code", "energy_above_hull_meV_per_atom": 225, "magnetic_order": "antiferromagnetic", "kind_of_order_is_decided_in_this_method": false}, "notes_on_the_results": {"notes": ["Within 1.5 eV of the Fermi level the density of states, per eV and atom and averaged over about 0.1 eV, is highest (1.31) at +1.05 eV. It stays above half of that from +0.78 to +1.38 eV. Within 1.5 eV of the Fermi level it is lowest (0.24) at +0.05 eV.", "The remaining notes are on the crystal's structure and ground state.", "The crystal's relaxation began in space group R-3m with 6 atoms in the primitive cell, and didn't keep that symmetry.", "The magnetic order is undecided, since the orders that were compared may have ended in different structures or states.", "Against the structure on which the magnetic orders were first compared, the lowest one's relaxation strains the crystal by up to 5.2% and shifts atoms by up to 0.71 Å."]}, "run_times": {"this_property": ["Our DFT code, r²SCAN+rVV10 single point with density of states (24 atoms, 6×6×6 k-mesh, 11×11×11 k-mesh for the density of states, spin-polarised): 27 min on 16 vCPUs (Intel Xeon)."]}}